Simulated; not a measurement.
{"material": "amorphous W₃₀Ni₂₅P₂₅Ta₂₀", "nominal_atomic_percent": {"Ni": 25.0, "P": 25.0, "Ta": 20.0, "W": 30.0}, "how_its_cells_were_made": "The learned potential PET-MAD-S 1.6 cooled 6 melts of about 99 atoms (starting temperature 2600 to 2900 K) at 29 to 32 K/ps, with its pressure corrected to DFT's, to 45% of their starting temperature, and then to 300 K in a few ps. VASP, in r²SCAN at one k-point, without spin, then relaxed each glass's atoms and volume at 0 K. So fast a quench leaves more disorder than a real glass has, and the composition may really crystallise or unmix.", "cell": "Number 5 of 6. One cell's values scatter about the glass's.", "atoms_in_the_cell": {"Ni": 24, "P": 24, "Ta": 20, "W": 29}, "structure": {"method": "A learned potential's quench, relaxed in r²SCAN by VASP.", "cubic_cell_side_angstrom": 11.145, "positions_angstrom": {"Ni": [[10.2, 0.69, 6.59], [8.83, 2.14, 10.59], [9.33, 9.05, 2.67], [9.68, 7.48, 4.95], [5.01, 6.01, 6.02], [9.67, 2.46, 8.31], [6.7, 9.87, 7.94], [4.34, 4.87, 3.97], [5.89, 1.88, 1.41], [0.49, 9.99, 2.21], [0.87, 10.18, 6.9], [8.03, 10.94, 5.59], [1.93, 7.75, 2.12], [1.83, 6.67, 8.2], [2.91, 3.02, 4.46], [8.41, 0.36, 8.15], [7.36, 3.89, 2.08], [6.83, 9.66, 3.1], [1.88, 5.45, 3.8], [10.84, 5.29, 5.65], [3.41, 1.77, 1.56], [4.28, 6.77, 8.33], [4.07, 0.8, 3.81], [5.45, 10.3, 1.16]], "P": [[0.8, 3.73, 4.66], [0.55, 1.87, 7.59], [8.92, 6.9, 10.48], [8.98, 5.49, 4.51], [4.56, 9.67, 3.22], [3.35, 6.1, 2.36], [5.8, 6.62, 3.97], [5.43, 8.27, 7.14], [9.99, 2.22, 1.41], [1.86, 0.76, 2.77], [6.95, 3.21, 11.11], [4.26, 0.25, 10.78], [7.33, 0.2, 1.73], [2.94, 0.02, 6.5], [8.13, 9.02, 4.67], [4.86, 2.85, 3.2], [9.43, 4.26, 7.05], [9.53, 1.07, 4.41], [0.68, 9.71, 11.05], [6.53, 0.77, 6.77], [2.48, 3.23, 0.32], [4.66, 6.68, 10.57], [0.3, 8.25, 3.51], [4.58, 4.39, 7.48]], "Ta": [[2.88, 4.8, 9.53], [6.89, 1.43, 3.9], [2.93, 10.0, 1.24], [2.55, 5.34, 6.24], [2.4, 10.29, 9.36], [0.81, 7.68, 6.02], [1.08, 1.25, 5.1], [6.99, 7.25, 8.92], [5.0, 9.15, 9.87], [10.71, 0.2, 9.22], [8.64, 4.56, 9.5], [10.65, 7.74, 0.84], [7.9, 6.89, 2.75], [0.09, 3.34, 10.49], [4.66, 4.43, 1.15], [6.94, 0.27, 10.32], [9.55, 10.85, 0.82], [2.21, 9.93, 4.4], [3.54, 7.57, 4.45], [5.19, 10.22, 5.55]], "W": [[8.23, 2.44, 6.07], [6.97, 5.88, 0.48], [7.04, 4.75, 7.13], [2.39, 7.66, 10.59], [10.47, 10.07, 4.76], [4.7, 2.5, 10.24], [0.3, 8.53, 8.87], [9.5, 9.26, 7.07], [6.87, 4.43, 4.43], [0.93, 3.15, 2.3], [9.45, 6.69, 7.7], [8.71, 9.32, 9.59], [2.77, 2.65, 6.99], [5.26, 2.74, 5.75], [1.46, 5.41, 0.93], [0.94, 0.92, 0.5], [0.56, 4.3, 7.94], [10.8, 5.97, 2.96], [0.06, 6.02, 9.89], [9.57, 4.85, 1.02], [7.3, 7.18, 6.0], [3.02, 8.68, 7.19], [2.21, 1.92, 9.38], [5.02, 7.7, 1.64], [6.88, 2.42, 8.54], [9.54, 3.31, 3.61], [5.77, 4.79, 9.55], [4.57, 0.64, 8.21], [7.52, 8.7, 0.66]]}}, "density": {"method": "The volume that VASP's r²SCAN gave after the learned potential's quench.", "known_error": "Against 31 measured amorphous metals it was 3% high on average, and its root-mean-square error in a change was 9%.", "g_per_cm3": 13.3}, "resistivity": {"method": "Calculated by the Kubo–Greenwood formula, in r²SCAN without spin, by our plane-wave PAW DFT code, at 500 eV on a shifted 3×3×3 mesh. The formula's delta function is broadened to a half-width of 0.1 eV at 1/e of its height. The conductivity is averaged over the axes. The structure is VASP's relaxed one, with no thermal motion, so the temperature enters only by the Fermi function. Spin–orbit coupling, localisation beyond the cell, and a real sample's impurities, voids and surfaces are left out.", "known_error": "It narrowly missed our bar on 93 measured amorphous metals with under 40% of Mn, Fe and Co. It was about 10% low on average, and the root-mean-square error of the logarithm was 26% (32% among films), against 53% for one constant. By a split made afterwards, the 71 that are based on transition metals give 21% against 28%, with 83% of clearly different pairs in the right order, where our bar is 85%. All ten that measure over 300 µΩ cm came out at 0.4 to 0.7 of that. Only one of the 93 held nitrogen, and none was a boride or phosphide of an early transition metal.", "at_300_k_microohm_cm": 192.0, "at_other_broadenings_microohm_cm": {"0.05 eV": 196.0, "0.2 eV": 186.0, "0.4 eV": 180.0}, "notes_on_the_results": {"cautions": ["Among the checked alloys that were calculated at 100 to 200 µΩ cm, one constant did as well as this method (22%), so a small difference from another such alloy may not be real."]}}, "density_of_states": {"method": "Our sums over the same levels, in r²SCAN without spin, by our plane-wave PAW DFT code, each broadened by exp(−x²/s²) with s = 0.15 eV, and counting both spins.", "known_error": "It wasn't checked against measurements. A measured Sommerfeld coefficient is larger than the bare one, by the electrons' coupling to vibrations and spins.", "at_the_fermi_level_per_ev_and_atom": 0.54}, "run_times": ["r²SCAN ground state and Kubo–Greenwood sums in our DFT code (97 atoms): 191 s on 16 vCPUs (AMD EPYC)."]}